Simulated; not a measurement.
{"formula": "Ba3Ho2P4S16", "space_group": "Pbcn", "property": "a calculation that gave no result", "of": "a lanthanide's 4f levels, the gap with them, and whether a valence holds", "method": {"name": "r²SCAN+U on the 4f shell, starting from the crystal as relaxed in r²SCAN", "program": "our DFT code", "settings": {"U": 5, "valence": 3}, "in_general": "The crystal is recalculated, unmoved, with U on the 4f electrons, their spins usually parallel, without spin–orbit coupling or multiplets. Gaps are mostly too narrow: at U = 5 eV, EuO gets 0.3 eV in its measured cell, against 0.9 measured (Steeneken, arXiv:1203.6771), and less if relaxed without U. Trivalent ions' 4f levels lie too low against anions' states (empty ones by 1.5–2.5 eV in four oxides), widening Ce³⁺'s gaps. Our DFT code or VASP gives the states and their weights on the 4f shell, and our own scripts steer the shell to its valence and read the levels from those weights.", "caveats": ["Our PAW files hold the 4f electrons of Ho in the core, as those of a trivalent ion, so its 4f moments and levels are left out unless a method treats that shell by name."]}, "notes": ["Its times may leave out other runs that it had begun."], "structure": {"cell": {"a": 19.261, "b": 10.336, "c": 12.676}, "sites": [["Ba", "4c", 0, 0.1171, 0.25], ["Ba", "8d", 0.227, 0.2104, 0.6085], ["Ho", "8d", 0.0732, 0.3721, 0.8874], ["P", "8d", 0.1023, 0.4952, 0.1399], ["P", "8d", 0.131, 0.0638, 0.9514], ["S", "8d", 0.0163, 0.388, 0.0988], ["S", "8d", 0.0321, 0.1209, 0.915], ["S", "8d", 0.0683, 0.3207, 0.6701], ["S", "8d", 0.1471, 0.0705, 0.1123], ["S", "8d", 0.15, 0.1142, 0.3939], ["S", "8d", 0.1515, 0.434, 0.2697], ["S", "8d", 0.1669, 0.4951, 0.514], ["S", "8d", 0.1912, 0.2097, 0.8857]], "relaxed_in": "r²SCAN", "starting_structure": "a measured one from the Crystallography Open Database"}, "notes_on_the_results": {"notes": ["The calculation needed more memory than a run is given here."]}, "run_times": {"this_calculation": ["Our DFT code, r²SCAN+U ground state, after a search of 4f occupations in PBEsol+U, out of memory (100 atoms, 4 k-points, spin-polarised): 22 min on 32 vCPUs (Intel Xeon)."]}}